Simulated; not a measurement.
{"formula": "Tl2BaZnF6", "space_group": "R-3", "property": "refractive index and optical absorption", "method": {"name": "r²SCAN by independent particles, moved to HSE06's gap, without excitons, local fields, phonons or spin–orbit coupling", "program": "dft", "known_error": "In our tests on 54 crystals with direct gaps over 1.2 eV, it missed the refractive index measured below the gap by 3% on average, while Abbe numbers were about a quarter too high, and absorption near the edge was often only half the measured."}, "notes": ["If p, d or f levels of Tl form a band edge, spin–orbit coupling mixes them, which can brighten a weak or forbidden transition, though not one that parity forbids.", "The onsets share the error of HSE06's gap. In our tests on ten halides of Tl or Pb, HSE06 without spin–orbit coupling missed the measured gap by 0.3 eV on average, either way.", "In our tests on five halides of Tl or Pb, HSE06's gap with the coupling was 0.4 to 1.0 eV narrower than the measured one.", "Coordinates of k are in the reciprocal axes of the conventional cell.", "The remaining notes are on the crystal's structure and ground state.", "Without spin–orbit coupling, the gap in r²SCAN of a halide of Tl or Pb is typically about 10% too narrow.", "With spin–orbit coupling a gap in r²SCAN is usually too narrow, so it needn't be nearer the real one than the gap without."], "caution": "Some of these results are doubtful; see the notes after them.", "values": {"refractive_index_at_long_wavelengths": 1.73, "electronic_permittivity": 2.99, "refractive_index_at_589_nm": 1.76, "refractive_index_at_589_nm_by_polarisation": {"across c": 1.75, "along c": 1.78}, "birefringence_at_long_wavelengths": 0.025, "birefringence_at_589_nm": 0.028, "abbe_number": 34, "onset_of_direct_absorption_at_1_per_μm_eV": 5.52, "onset_above_band_gap_eV": 0.21, "onset_of_direct_absorption_at_10_per_μm_eV": 5.63, "direct_absorption_at_589_nm_per_μm": 0, "efficiency_of_an_ideal_solar_cell_0.5_μm_thick_by_direct_absorption_percent": 0.0}, "structure": {"cell": {"a": 6.611, "c": 14.367}, "sites": [["Tl", "6c", 0, 0, 0.2669], ["Ba", "3a", 0, 0, 0], ["Zn", "3b", 0, 0, 0.5], ["F", "18f", 0.0617, 0.4586, 0.253]], "relaxed_in": "r²SCAN", "starting_structure": "a calculated one from the Alexandria database"}, "ground_state": {"method": "r²SCAN", "program": "dft", "energy_above_hull_meV_per_atom": 65, "magnetic_order": "none"}, "notes_on_the_results": {"notes": ["Every transition is moved up by 0.75 eV, which makes the least direct gap 5.40 eV, as in HSE06. The band gap in HSE06 is 5.31 eV, and without phonons nothing is absorbed between the two.", "The transition across r²SCAN's least direct gap, at the zone-boundary point k = (0, 0.5, 1), is forbidden or nearly so: its Kane energy 2|p|²/m is under 0.01 eV. The first transition at that point whose mean Kane energy is 1 eV or more lies 0.14 eV higher.", "The polarisations' onsets lie close together: their spread, from where one reaches 1 per μm to where all do, is 0.01 eV.", "Up to 12 eV, the mean ε₂, smoothed by 0.1 eV, has peaks of 3.8 at 6.6 eV, 3.7 at 7.1 eV, 3.6 at 7.7 eV and 2.2 at 9.7 eV.", "Spin–orbit coupling, which is left out, narrows the least direct gap by 0.17 eV, and may move the onsets by as much."]}, "run_times": {"this_property": ["HSE06 single point with band energies (10 atoms, 3×3×3 k-mesh, bands at 3 k-points): 11 s on 16 vCPUs (Intel Xeon).", "r²SCAN single point with independent-particle optics (10 atoms, 98 k-points, 87 bands, k·p interpolation between the k-points): 58 s on 4 vCPUs (Intel Xeon).", "r²SCAN single point with independent-particle optics (10 atoms, 98 k-points, 1 k-point for the optics, 27 empty bands): 16 s on 4 vCPUs (Intel Xeon).", "Together these used 7.9 vCPU-minutes."]}}